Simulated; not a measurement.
{"formula": "K2SnBr6", "space_group": "P4/mnc", "property": "orbital make-up of the electronic states", "method": {"name": "r²SCAN+rVV10, with Löwdin's projections of the states", "program": "our DFT code", "known_error": "In our tests on 61 crystals, our DFT code and VASP agreed within 0.05 eV on a centre and 1 point on a share nine times in ten, but another choice of orbitals often changes a share by 10 to 60% of itself, and typically moves a centre by 0.1 eV, or by 0.3 for an early metal's d and 0.7 for a metal's p."}, "notes": ["Our DFT code projects the states on free atoms' orbitals, made orthogonal by Löwdin's method, and our own script averages over energy, so counts and shares are approximate.", "A shell's centre is the mean energy of the middle 80% of its filled states, over all its element's atoms, and its marks are the means around their 10% and 90% points. Its count includes its share of the bonds, so a formally empty shell has one too.", "Energies are from the valence-band top, and states are counted down to −17 eV. A shell may have gaps between its marks, so its centre is a mean and needn't be a level. Weight in a distant band can pull a mark far out, and the centre too.", "The shares of the highest filled and the lowest empty state are means over any states that are degenerate with them. Those within 0.3 eV can differ, since a flatter band nearby can outweigh that state.", "The rest of the states lies in shells that aren't named, such as most elements' outer s, or in no orbital, as between the atoms. Most metals' empty p shells aren't projected on, so their neighbours' counts and shares take in part of that weight.", "These states are calculated without spin–orbit coupling, which would split Br 4p and Sn 5p.", "The remaining notes are on the crystal's structure and ground state.", "The gap of a halide in r²SCAN+rVV10 is typically 25 to 35% too narrow, by our tests."], "values": {"filled_shells": {"K 3p": {"electrons_per_atom": 6.0, "centre_eV": -12.1, "lower_mark_eV": -12.1, "upper_mark_eV": -12.1}, "Sn 5s": {"electrons_per_atom": 1.2, "centre_eV": -7.28, "lower_mark_eV": -14.3, "upper_mark_eV": -6.3}, "Sn 5p": {"electrons_per_atom": 1.9, "centre_eV": null, "lower_mark_eV": null, "upper_mark_eV": -2.7}, "Br 4p": {"electrons_per_atom": 5.4, "centre_eV": -1.27, "lower_mark_eV": -3.2, "upper_mark_eV": -0.3}}, "shares_within_0.3_eV_of_the_valence_band_top_percent": {"Br 4p": 99, "the rest": 1}, "shares_within_0.3_eV_of_the_conduction_band_bottom_percent": {"Br 4p": 55, "Sn 5s": 37, "the rest": 7}, "shares_of_the_highest_filled_state_percent": {"Br 4p": 100}, "shares_of_the_lowest_empty_state_percent": {"Br 4p": 53, "Sn 5s": 37, "the rest": 10}}, "structure": {"cell": {"a": 7.227, "c": 10.944}, "sites": [["K", "4d", 0, 0.5, 0.25], ["Sn", "2a", 0, 0, 0], ["Br", "4e", 0, 0, 0.2406], ["Br", "8h", 0.1988, 0.3016, 0]], "relaxed_in": "r²SCAN+rVV10", "starting_structure": "a calculated one from the Open Quantum Materials Database"}, "ground_state": {"method": "r²SCAN+rVV10", "program": "our DFT code", "energy_above_hull_meV_per_atom": 0, "magnetic_order": "none"}, "notes_on_the_results": {"notes": ["Part of Sn 5p lies far down, among the s bands, which pull its lower mark down to −13.8 eV, and can pull its centre too, which comes out at −5.77 eV, so neither is given as a value.", "The highest energy at which K 3p holds most of the states is −12.05 eV, and the next band begins 5.35 eV above that."]}, "run_times": {"this_property": ["Our DFT code, r²SCAN+rVV10 single point with density of states (18 atoms, 48 k-points, 320-point k-mesh for the density of states): 22 s on 16 vCPUs (AMD EPYC)."]}}